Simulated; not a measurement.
{"formula": "WCoP8", "space_group": "P-31c", "property": "plasma frequency and Fermi velocity", "method": {"name": "r²SCAN", "program": "The DFT code and BoltzTraP2 26.3.1", "known_error": "In our tests on 28 metals, its plasma frequencies missed the measured ones by 13% in the median and were mostly too high, most of all in the magnets Fe and FeSn, at 1.7 and 2.6 times the measured."}, "notes": ["BoltzTraP2 interpolated the bands from 250 irreducible k-points. The sums over the Fermi surface are at 300 K, without spin–orbit coupling. The plasma frequency is Drude's, unscreened. All electrons are taken to have one mean free path λ, which isn't calculated. Correlations that make electrons heavier are left out.", "The remaining notes are on the crystal's structure and ground state.", "r²SCAN puts the magnetic metals Cr, Fe and Co too low in energy beside many of their compounds, so one that has been made can seem unstable, most of all where that element is among its competing phases."], "values": {"plasma_frequency_eV": 2.71, "rms_fermi_velocity_1e5_m_per_s": 3.53, "resistivity_times_mean_free_path_1e-16_ohm_m2": 24.9, "lowest_plasma_frequency_eV": 2.27, "highest_plasma_frequency_eV": 2.9, "resistivity_times_mean_free_path_along_best_axis_1e-16_ohm_m2": 21.6, "resistivity_times_mean_free_path_along_worst_axis_1e-16_ohm_m2": 35.8}, "structure": {"cell": {"a": 6.189, "c": 8.733}, "sites": [["W", "2c", "1/3", "2/3", 0.25], ["Co", "2b", 0, 0, 0], ["P", "4f", "1/3", "2/3", 0.5365], ["P", "12i", 0.044, 0.3154, 0.6502]], "relaxed_in": "r²SCAN", "starting_structure": "a guess, made by putting other elements into another crystal's structure, and relaxing or resizing it with learned potentials"}, "ground_state": {"method": "r²SCAN", "program": "dft", "energy_above_hull_meV_per_atom": 52, "magnetic_order": "none"}, "notes_on_the_results": {"notes": ["The plasma frequency is 2.90 eV in the ab plane and 2.27 along c, with a root mean square of 2.71. On their own k-mesh, these sums have 0.33 states per eV and atom at the Fermi level.", "The resistivity times λ is 21.6 × 10⁻¹⁶ Ω m² in the ab plane and 35.8 along c, with a harmonic mean of 24.9."]}, "run_times": {"this_property": ["r²SCAN single point with band energies, 5 runs (20 atoms, 245 k-points): from 10 s (bands at 40 k-points) to 36 s (bands at 320 k-points) on 16 vCPUs (AMD EPYC), summing to 1.8 min.", "BoltzTraP2, band interpolation and Boltzmann transport, 3 runs (20 atoms, 6 bands): from 4 s (40 irreducible k-points) to 5 s (250 irreducible k-points) on 4 vCPUs (AMD EPYC), summing to 13 s.", "Together these used 30 vCPU-minutes."]}}